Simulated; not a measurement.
{"formula": "HgIn2SnI4", "space_group": "C2/m", "property": "spin–orbit splittings at the band edges", "method": {"name": "r²SCAN with spin–orbit coupling", "program": "dft", "known_error": "In our tests on 11 semiconductors with no atom heavier than tellurium, r²SCAN's split-off energies were typically 5% under the measured ones (in Carrier and Wei, arXiv:cond-mat/0403409), while its gaps are usually too narrow, and its spin splittings have had only one test against measurement (Sakano et al., arXiv:1205.3005)."}, "notes": ["The bands, and so the gap, were made self-consistent with spin–orbit coupling, with no atom moved.", "The crystal has an inversion, which with time reversal keeps every level twofold, so no band's spins are split.", "Coordinates of k are in the reciprocal axes of the conventional cell.", "The remaining notes are on the crystal's structure and ground state.", "With spin–orbit coupling a gap in r²SCAN+rVV10 is usually too narrow, so it needn't be nearer the real one than the gap without."], "caution": "The crystal's structure or ground state is in some doubt; see the notes after the results.", "values": {"r²SCAN_gap_without_the_coupling_eV": 1.09, "r²SCAN_gap_with_the_coupling_eV": 0.97, "valence_top_at": "zone-boundary point k = (1, 0, 0)", "conduction_bottom_at": "zone-boundary point k = (0.5, 0.5, −0.5)", "valence_spin_splitting_meV": 0, "valence_spin_splitting_coefficient_α_eV_Å": 0, "conduction_spin_splitting_meV": 0, "conduction_spin_splitting_coefficient_α_eV_Å": 0}, "structure": {"cell": {"a": 13.576, "b": 4.653, "c": 9.989, "beta": 112.21}, "sites": [["Hg", "2a", 0, 0, 0], ["In", "4i", 0.336, 0, 0.8246], ["Sn", "2d", 0, 0.5, 0.5], ["I", "4i", 0.1238, 0, 0.4183], ["I", "4i", 0.3376, 0, 0.1763]], "relaxed_in": "r²SCAN+rVV10", "starting_structure": "a calculated one from the Alexandria database"}, "ground_state": {"method": "r²SCAN+rVV10", "program": "dft", "energy_above_hull_meV_per_atom": 22, "magnetic_order": "none"}, "notes_on_the_results": {"notes": ["Without the coupling, neither edge is a threefold level that lies clear of the other bands, so no split-off energy is given.", "The remaining notes are on the crystal's structure and ground state.", "At its size, the gap in r²SCAN+rVV10 is typically 20 to 40% too narrow, by our tests, and can be under half the real one."]}, "run_times": {"this_property": ["r²SCAN single point, 2 runs (8 atoms): 10 s (36 k-points) and 22 s (144 k-points) on 4 vCPUs (Intel Xeon).", "r²SCAN single point with band energies (8 atoms, 36 k-points, bands at 100 k-points): 10 s on 16 vCPUs (Intel Xeon).", "r²SCAN single point with band energies (8 atoms, 36 k-points, bands at 47 k-points): 21 s on 4 vCPUs (Intel Xeon).", "r²SCAN+SOC single point with band energies (8 atoms, 36 k-points, with a search for the band edges over many further k-points): 7 s on 16 vCPUs (AMD EPYC).", "Together these used 8.1 vCPU-minutes."]}}